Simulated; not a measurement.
{"formula": "YFeAl3", "space_group": "Pnma", "property": "magnetic moments under pressure", "method": {"name": "r²SCAN, from cells of slightly less and more volume with the shape and atoms relaxed, at 0 K", "program": "dft", "known_error": "In our tests of r²SCAN on three strongly magnetic metals, the net moment's fall with pressure was within 12% of the measured one in two of them, but three times too small in YFe₂, and in 29 crystals whose d ln m/d ln V was 1 or more, another meta-GGA found no magnetic order in half, and typically differed by a factor of two in the rest."}, "notes": ["The remaining notes are on the crystal's structure and ground state.", "r²SCAN puts the magnetic metals Cr, Fe and Co too low in energy beside many of their compounds, so one that has been made can seem unstable, most of all where that element is among its competing phases.", "r²SCAN can give a metal moments that are too large, or that the real one lacks, and can choose the wrong order."], "structure": {"cell": {"a": 8.284, "b": 3.973, "c": 10.881}, "sites": [["Y", "4c", 0.1885, 0.25, 0.0089], ["Fe", "4c", 0.1248, 0.25, 0.3588], ["Al", "4c", 0.0494, 0.25, 0.5821], ["Al", "4c", 0.3484, 0.25, 0.7227], ["Al", "4c", 0.3957, 0.25, 0.2769]], "relaxed_in": "r²SCAN", "starting_structure": "a calculated one from the Alexandria database"}, "values": {"log_moment_slope_with_log_volume": 1.42, "hydrostatic_bulk_modulus_GPa": 87.6}, "ground_state": {"method": "r²SCAN", "program": "dft", "energy_above_hull_meV_per_atom": 88, "magnetic_order": "antiferromagnetic"}, "notes_on_the_results": {"notes": ["With 2% less and more volume (steps of 0.02 in ln V), and the shape and atoms relaxed, in the same magnetic order, the pressure changes by +1.82 and −1.68 GPa, which is a bulk modulus of 87.6 GPa. Each 1% of volume changes a by 0.36%, b by 0.34% and c by 0.30%.", "The integral of the spin density's size, which is 0.53 μB per atom, changes by −2.90% when squeezed and by +2.78% when stretched, so d ln m/d ln V is 1.42."]}, "run_times": {"this_property": ["r²SCAN relaxation in a fixed cell, 6 runs (20 atoms, 264 k-points, spin-polarised): from 67 s (1 step) to 2.6 min (4 steps) on 16 vCPUs (Intel Xeon), summing to 10 min."]}}